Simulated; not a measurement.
{"formula": "SrMg2Sb2", "space_group": "P-3m1", "property": "point defect", "of": {"defect": "interstitial Mg"}, "method": {"name": "HSE06 supercell at one k-point, with the atoms held where r²SCAN+rVV10 left them after a search in PBEsol, and corrected for its size", "program": "VASP 6.6.1, with our DFT code for the band gap and the permittivities, and pydefect 0.10.1 for the correction"}, "notes": ["Charges from +2 to 0 were calculated, in a supercell of 50 atoms whose images lie 11.3 Å apart. There, at one mean-value k-point, away from Γ, VASP relaxed six defect structures with PBEsol, and then, with r²SCAN+rVV10, the best at each charge that the defect held. A relaxation stops, often at its first step in the second functional, once it is predicted to gain under 4 meV more in the first or 8 meV in the second, and that gain is counted. One that runs out of steps may have up to 50 meV left. The size correction (after Kumagai and Oba) uses a static permittivity of 13.2 to 14.6 by axis.", "Only its likeliest places were calculated, so a lower one may have been missed. Only the nearest neighbours are listed, so longer bonds may be left out.", "The remaining notes are on the crystal's structure and ground state.", "The gap in r²SCAN+rVV10 is typically 20 to 30% too narrow, by our tests.", "With spin–orbit coupling a gap in r²SCAN+rVV10 is usually too narrow, so it needn't be nearer the real one than the gap without."], "caution": "Some of these results are doubtful; see the notes after them.", "structure": {"cell": {"a": 4.708, "c": 7.821}, "sites": [["Sr", "1a", 0, 0, 0], ["Mg", "2d", "1/3", "2/3", 0.3723], ["Sb", "2d", "1/3", "2/3", 0.7429]], "relaxed_in": "r²SCAN+rVV10", "starting_structure": "a measured one from the Crystallography Open Database"}, "values": {"host_band_gap_eV": 1.5, "stable_charges": [2, 1, 0], "further_charges_may_be_stable": true, "transition_levels": [{"charges": "+2/+1", "above_valence_band_eV": null, "below_conduction_band_eV": null}, {"charges": "+1/0", "above_valence_band_eV": null, "below_conduction_band_eV": null}]}, "ground_state": {"method": "r²SCAN+rVV10", "program": "our DFT code", "energy_above_hull_meV_per_atom": 0, "magnetic_order": "none"}, "notes_on_the_results": {"notes": ["VASP then ran HSE06 on three of the defect's structures and on the perfect cell, with the atoms held. Those are the states that were stable in r²SCAN or might become so, and the hybrid hasn't tested any other charge. The valence-band top is the perfect cell's highest level, moved by r²SCAN's step from its k-point to the true top, and the gap of 1.5 eV is HSE06's by our DFT code. These values leave out spin–orbit coupling, which narrows the ground state's gap by 0.21 eV.", "A carrier is widely spread in the hybrid. In so small a cell its exchange with itself and the size correction then make its level too deep, so that isn't settled.", "As the Fermi level rises through the gap, the defect's charge goes from +2 to +1, then 0. (+2/+1) isn't settled, and came out 0.79 eV above the valence-band top and 0.71 eV below the conduction-band bottom. (+1/0) isn't settled, and came out 1.08 eV above the valence-band top and 0.42 eV below the conduction-band bottom. No negative state was found to be stable in the gap.", "Counting from the valence-band top, the study from r²SCAN+rVV10's energies, in the same gap, has (+2/+1) at 0.83 eV; (+1/0) at 1.13 eV.", "At a charge of +2, it has 6 Mg at 3.08 Å, 6 Sb at 3.19 to 3.23 Å and 2 Sr at 3.95 to 3.98 Å. At a charge of +1, with one unpaired electron and 34% of the atoms' spin on one Mg, it has 6 Mg at 3.07 Å, 6 Sb at 3.24 Å and 2 Sr at 3.93 Å. At a charge of 0, it has 6 Mg at 3.03 to 3.07 Å, 6 Sb at 3.26 Å and 2 Sr at 3.89 Å.", "At a charge of +1 and 0 a carrier has a wide orbital, which in so small a cell gains up to 0.09 eV too much by exchange with itself, so it may be bound that much less.", "No run was made at a negative charge, since the search stops where PBEsol shows no level of the defect's own for more electrons, so such a state isn't ruled out."], "on_the_method": {"known_error": "This sort of defect wasn't checked systematically, but donors' levels deeper than 0.1 eV were 0.3 eV from measured ones on average, and anion vacancies' 0.5 eV."}}, "run_times": {"this_property": ["Our DFT code, r²SCAN single point, 2 runs (5 atoms): 5 s (75 k-points) and 7 s (288 k-points) on 4 vCPUs (AMD EPYC).", "Our DFT code, r²SCAN single point with band energies, 2 runs (5 atoms, 75 k-points): 6 s (bands at 22 k-points) and 9 s (bands at 68 k-points) on 4 vCPUs (AMD EPYC).", "Our DFT code, HSE06 single point with band energies (5 atoms, 144 k-points, bands at 1 k-point): 16 s on 16 vCPUs (AMD EPYC).", "Our DFT code, r²SCAN single point with band energies (5 atoms, 144 k-points, bands at 4 k-points): 3 s on 4 vCPUs (AMD EPYC).", "Our DFT code, r²SCAN DFPT Γ-point phonons, permittivity and Born charges with their ground state (5 atoms, 144 k-points, 405-point k-mesh for the density and further k-points of its own for the field's response): 48 s on 16 vCPUs (Intel Xeon).", "pydefect, finite-size charge corrections, 8 runs: 2 to 4 s each on 4 vCPUs (AMD EPYC), summing to 21 s.", "Its runs, timed or not, include those on the perfect crystal, and the semilocal search for the defect's structures."]}}